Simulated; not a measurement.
{"formula": "FePt5", "space_group": "Cmmm", "property": "magnetic moments under pressure", "method": {"name": "r²SCAN, from cells of slightly less and more volume with the shape and atoms relaxed, at 0 K", "program": "dft", "known_error": "In our tests of r²SCAN on three strongly magnetic metals, the net moment's fall with pressure was within 12% of the measured one in two of them, but three times too small in YFe₂, and in 29 crystals whose d ln m/d ln V was 1 or more, another meta-GGA found no magnetic order in half, and typically differed by a factor of two in the rest."}, "notes": ["The values leave out spin–orbit coupling.", "The remaining notes are on the crystal's structure and ground state.", "r²SCAN can give a metal moments that are too large, or that the real one lacks, and can choose the wrong order."], "values": {"log_moment_slope_with_log_volume": 0.46, "hydrostatic_bulk_modulus_GPa": 253}, "structure": {"cell": {"a": 3.888, "b": 11.696, "c": 3.931}, "sites": [["Fe", "2a", 0, 0, 0], ["Pt", "2c", 0.5, 0, 0.5], ["Pt", "4i", 0, 0.3404, 0], ["Pt", "4j", 0, 0.1646, 0.5]], "relaxed_in": "r²SCAN", "starting_structure": "a calculated one from the Open Quantum Materials Database"}, "ground_state": {"method": "r²SCAN", "program": "dft", "energy_above_hull_meV_per_atom": 0, "magnetic_order": "ferromagnetic"}, "notes_on_the_results": {"notes": ["With 2% less and more volume (steps of 0.02 in ln V), and the shape and atoms relaxed, in the same magnetic order, the pressure changes by +5.33 and −4.79 GPa, which is a bulk modulus of 253 GPa. Each 1% of volume changes a by 0.33%, b by 0.33% and c by 0.33%.", "The integral of the spin density's size, which is 0.94 μB per atom, changes by −0.93% when squeezed and by +0.91% when stretched, so d ln m/d ln V is 0.46. The net moment changes by −0.042 and +0.041 μB per formula unit."]}, "run_times": {"this_property": ["r²SCAN relaxation in a fixed cell, 6 runs (6 atoms, 972 k-points, spin-polarised): from 15 s (1 step) to 25 s (3 steps) on 16 vCPUs (AMD EPYC), summing to 2.1 min."]}}